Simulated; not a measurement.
{"formula": "ErPO4", "space_group": "I4_1/amd", "property": "the electronic and static permittivities, Born charges and optical vibrations at Γ", "method": {"name": "the dielectric response, starting from the crystal as relaxed in PBE", "program": "our DFT code", "run_in": "PBE", "as_run": ["Our DFT code calculated the response to a field and the vibrations at Γ by perturbation theory in PBE, for the relaxed crystal."], "by_quantity": ["birefringence: PBE, of the electrons alone, at long wavelengths; in size", "refractive index: PBE, of the electrons alone, at long wavelengths"], "in_general": "Perturbation theory gives the electronic permittivity and, except in most magnets, the Born charges. Where it can't take the ground state's functional, another stands in. Harmonic vibrations give the ions' part. Against measurements, r²SCAN's electronic permittivity was typically 5% off (HSE06's 2%), at worst 31% high or 66% low, and the top frequency 3%. Across 120 crystals, r²SCAN's static permittivity was typically 4% off below 20, and 21% above. Our DFT code gives the electrons' response and force constants. A repeat uses VASP. Our own scripts take slopes where runs give only forces or Berry phases, impose symmetry and sum rules, find the modes, and apply Gonze and Lee's formulas.", "caveats": ["Our PAW files hold the 4f electrons of Er in the core, as those of a trivalent ion, so its 4f moments and levels are left out unless a method treats that shell by name."]}, "notes": ["Our DFT code calculated the response to a field and the vibrations at Γ by perturbation theory in PBE, for the relaxed crystal."], "values": {"electronic_permittivity": 3.28, "static_permittivity": 9.3, "refractive_index": 1.81, "birefringence": 0.111, "lowest_optical_vibration_at_Γ_in_cm⁻¹": 122, "highest_vibration_at_Γ_without_the_longitudinal_shift_in_cm⁻¹": 1017, "highest_vibration_at_Γ_with_the_longitudinal_shift_in_cm⁻¹": 1141}, "structure": {"origin_choice": 2, "cell": {"a": 6.918, "c": 6.013}, "sites": [["Er", "4a", 0, 0.75, 0.125], ["P", "4b", 0, 0.25, 0.375], ["O", "16h", 0, 0.0748, 0.2128]], "relaxed_in": "PBE", "starting_structure": "a measured one from the Crystallography Open Database"}, "notes_on_the_results": {"notes": ["Electronic permittivity ε∞, with the ions held: 3.14 in the plane of a and b and 3.55 along c, with a mean of 3.28. Well below the gap and above the vibrations, the mean gives a refractive index of 1.810, and the birefringence is 0.111, with the higher index for a field along c.", "Born charges in e, as means over directions: Er +3.94, P +3.69 (principal values +3.33, +3.33 and +4.40), O −1.91 (principal values −2.92, −1.79 and −1.01).", "Static permittivity, with the ions free and the cell held: 8.92 in the plane of a and b and 10.2 along c, with a mean of 9.34. Of the 6.06 that the ions add to the mean, 3.02 comes from the vibration at 186 cm⁻¹ (kinetic energy 48% O, 35% Er and 17% P), 1.80 from that at 253 cm⁻¹ (55% O, 35% Er and 10% P) and 0.56 from that at 946 cm⁻¹ (58% O and 42% P). The polar vibrations' mean frequency, weighted by what each adds and taken over inverse squares, is 226 cm⁻¹.", "Optical vibrations at Γ, without the longitudinal shift, run from 122 to 1017 cm⁻¹, and number 33. The lowest one's kinetic energy is 100% O, and the highest one's 60% O and 40% P. With the field that a long polar wave brings, the highest frequency in any direction is 1141 cm⁻¹, and that vibration's kinetic energy is 53% O and 47% P."]}, "run_times": {"this_calculation": ["Our DFT code, PBE DFPT Γ-point phonons, permittivity and Born charges with their ground state (12 atoms, 4×4×4 k-mesh): 95 s on 4 vCPUs (Intel Xeon)."]}}